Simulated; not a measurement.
{"formula": "Mg2Rh5SnB2", "space_group": "P4/mbm", "property": "orbital make-up of the electronic states", "method": {"name": "r²SCAN, with Löwdin's projections of the states", "program": "our DFT code", "known_error": "In our tests on 61 crystals, our DFT code and VASP agreed within 0.05 eV on a centre and 1 point on a share nine times in ten, but another choice of orbitals often changes a share by 10 to 60% of itself, and typically moves a centre by 0.1 eV, or by 0.3 for an early metal's d and 0.7 for a metal's p."}, "notes": ["Our DFT code projects the states on free atoms' orbitals, made orthogonal by Löwdin's method, and our own script averages over energy, so counts and shares are approximate.", "A shell's centre is the mean energy of the middle 80% of its filled states, over all its element's atoms, and its marks are the means around their 10% and 90% points. Its count includes its share of the bonds, so a formally empty shell has one too.", "Energies are from the Fermi level, and states are counted down to −12 eV, or −17 for Sn 5s, Sn 5p and B 2p. A shell may have gaps between its marks, so its centre is a mean and needn't be a level. Weight in a distant band can pull a mark far out, and the centre too.", "Densities of states are of both spins, and are converged to about 5%, except beside narrow peaks and in dips. Those at the Fermi level are averaged over about 0.1 eV, so beside a steep edge they take in its tail.", "The rest of the states lies in shells that aren't named, such as most elements' outer s, or in no orbital, as between the atoms. Most metals' empty p shells aren't projected on, so their neighbours' counts and shares take in part of that weight.", "These states are calculated without spin–orbit coupling, which would split Sn 5p."], "structure": {"cell": {"a": 9.529, "c": 2.963}, "sites": [["Mg", "4g", 0.1756, 0.6756, 0], ["Rh", "2c", 0, 0.5, 0.5], ["Rh", "8j", 0.0723, 0.2223, 0.5], ["Sn", "2a", 0, 0, 0], ["B", "4g", 0.378, 0.878, 0]], "relaxed_in": "r²SCAN", "starting_structure": "a calculated one from the Alexandria database"}, "values": {"filled_shells": {"Rh 4d": {"electrons_per_atom": 8.4, "centre_eV": -3.03, "lower_mark_eV": -5.7, "upper_mark_eV": -1.3}, "Sn 5s": {"electrons_per_atom": 1.3, "centre_eV": -8.85, "lower_mark_eV": -10.9, "upper_mark_eV": -4.7}, "Sn 5p": {"electrons_per_atom": 2.8, "centre_eV": -4.28, "lower_mark_eV": -7.6, "upper_mark_eV": -1.3}, "B 2p": {"electrons_per_atom": 2.5, "centre_eV": -4.69, "lower_mark_eV": -6.5, "upper_mark_eV": -1.5}}, "states_at_the_fermi_level_per_eV_per_atom": 0.21, "mean_states_per_eV_per_atom_in_ranges_from_the_fermi_level": {"−1.5 to 0 eV": 0.5, "−0.3 to 0 eV": 0.22, "0 to 0.3 eV": 0.22, "0 to 1.5 eV": 0.34}, "shares_at_the_fermi_level_percent": {"Rh 4d": 68, "B 2p": 10, "Sn 5p": 7, "the rest": 15}, "states_at_the_fermi_level_per_eV_per_atom_of_its_element": {"Rh 4d": 0.28, "Sn 5s": 0.004, "Sn 5p": 0.15, "B 2p": 0.1}}, "ground_state": {"method": "r²SCAN", "program": "our DFT code", "energy_above_hull_meV_per_atom": 0, "magnetic_order": "none"}, "notes_on_the_results": {"notes": ["Within 1.5 eV of the Fermi level the density of states, per eV and atom and averaged over about 0.1 eV, is highest (1.31) at the lower end of that range. Within 1.5 eV of the Fermi level it is lowest (0.19) at +0.05 eV."]}, "run_times": {"this_property": ["Our DFT code, r²SCAN single point with density of states (20 atoms, 192 k-points, 1,078-point k-mesh for the density of states): 36 s on 16 vCPUs (AMD EPYC)."]}}